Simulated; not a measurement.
{"formula": "Tc2Br3F3", "space_group": "P2/c", "property": "orbital make-up of the electronic states", "method": {"name": "r²SCAN+rVV10, with Löwdin's projections of the states", "program": "our DFT code", "known_error": "In our tests on 61 crystals, our DFT code and VASP agreed within 0.05 eV on a centre and 1 point on a share nine times in ten, but another choice of orbitals often changes a share by 10 to 60% of itself, and typically moves a centre by 0.1 eV, or by 0.3 for an early metal's d and 0.7 for a metal's p."}, "notes": ["Our DFT code projects the states on free atoms' orbitals, made orthogonal by Löwdin's method, and our own script averages over energy, so counts and shares are approximate.", "A shell's centre is the mean energy of the middle 80% of its filled states, over all its element's atoms, and its marks are the means around their 10% and 90% points. Its count includes its share of the bonds, so a formally empty shell has one too.", "What a shell has below the lowest energy that is counted, as in the 2s bands of N, O and F, is left out, so its count can be short.", "Energies are from the valence-band top, and states are counted down to −12 eV. A shell may have gaps between its marks, so its centre is a mean and needn't be a level. Weight in a distant band can pull a mark far out, and the centre too.", "The shares of the highest filled and the lowest empty state are means over any states that are degenerate with them. Those within 0.3 eV can differ, since a flatter band nearby can outweigh that state.", "The rest of the states lies in shells that aren't named, such as most elements' outer s, or in no orbital, as between the atoms. Most metals' empty p shells aren't projected on, so their neighbours' counts and shares take in part of that weight.", "These states are calculated without spin–orbit coupling, which would split Br 4p.", "The remaining notes are on the crystal's structure and ground state.", "Without a U, the gap in r²SCAN+rVV10 of a compound with moments on an open d shell can be several times too narrow.", "r²SCAN+rVV10 can choose the wrong magnetic order, or give one to a crystal that really has none."], "caution": "The crystal's structure or ground state is in some doubt; see the notes after the results.", "structure": {"cell": {"a": 4.548, "b": 7.898, "c": 10.865, "beta": 112.04}, "sites": [["Tc", "4g", 0.4145, 0.0873, 0.3301], ["Br", "2e", 0, 0.8507, 0.25], ["Br", "4g", 0.3298, 0.3426, 0.0637], ["F", "2e", 0, 0.2202, 0.25], ["F", "4g", 0.2984, 0.063, 0.5443]], "relaxed_in": "r²SCAN+rVV10", "starting_structure": "a calculated one from the Alexandria database"}, "values": {"filled_shells": {"Tc 4d": {"electrons_per_atom": 5.2, "centre_eV": -3.23, "lower_mark_eV": -6.1, "upper_mark_eV": -0.6}, "Br 4p": {"electrons_per_atom": 5.2, "centre_eV": -2.01, "lower_mark_eV": -4.3, "upper_mark_eV": -0.5}, "F 2p": {"electrons_per_atom": 5.5, "centre_eV": -5.02, "lower_mark_eV": -6.7, "upper_mark_eV": -2.5}}, "shares_within_0.3_eV_of_the_valence_band_top_percent": {"Br 4p": 56, "Tc 4d": 37, "F 2p": 7, "the rest": 1}, "shares_within_0.3_eV_of_the_conduction_band_bottom_percent": {"Tc 4d": 74, "Br 4p": 17, "F 2p": 8, "the rest": 2}, "shares_of_the_highest_filled_state_percent": {"Br 4p": 57, "Tc 4d": 35, "F 2p": 7, "the rest": 1}, "shares_of_the_lowest_empty_state_percent": {"Tc 4d": 73, "Br 4p": 17, "F 2p": 8, "the rest": 2}}, "ground_state": {"method": "r²SCAN+rVV10", "program": "our DFT code", "energy_above_hull_meV_per_atom": 64, "magnetic_order": "antiferromagnetic"}, "notes_on_the_results": {"notes": ["The remaining notes are on the crystal's structure and ground state.", "The crystal's relaxation began in space group P-1 with 16 atoms in the primitive cell, and ended within 0.03 Å of the higher symmetry of space group P2/c.", "Started from a learned potential's guess instead, DFT relaxes the crystal into another form, with space group P-1 and 21.83 Å³ per atom, which is 8 meV per atom lower, and which the energy above the hull doesn't count."]}, "run_times": {"this_property": ["Our DFT code, r²SCAN+rVV10 single point with density of states (16 atoms, 72 k-points, 504-point k-mesh for the density of states, spin-polarised): 3.2 min on 16 vCPUs (Intel Xeon)."]}}